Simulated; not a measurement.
{"formula": "Pt2NbAl", "space_group": "P6_3/mmc", "property": "relaxed structure and formation energy", "method": {"name": "r²SCAN", "program": "dft", "known_error": "On alloys and other crystals with few anions or none in our tests, it missed measured formation enthalpies by 0.05 eV per atom and volumes by 1.5% on average. Its competing phases and elements may have used any of our builds. Put on one zero, their energies agreed within 0.13 meV per atom in nine of ten, but about one magnetic run in fifty ended in another state."}, "notes": ["A learned potential took the relaxation's first steps, and DFT finished it. No distortion of lower symmetry was looked for, except any that an order of spins or orbitals brings, so the crystal may be unstable against one.", "The values with spin–orbit coupling rest on a further run, with no atom moved. All the others leave it out.", "The hull is built from a list of measured and predicted phases of these elements, in the same method. Most of those were relaxed by a learned potential and then loosely by DFT, which in a few left the potential's cell as it was.", "In our tests the cohesive energies of 22 transition metals missed by 0.4 eV per atom on average, and a compound carries its elements' errors in proportion.", "The states at the Fermi level are averaged over about 0.1 eV.", "The formation energy is relative to fcc Pt, bcc Nb and fcc Al.", "Our list of phases has no other structure of this formula, so none was compared."], "structure": {"cell": {"a": 4.241, "c": 8.364}, "sites": [["Pt", "4f", "1/3", "2/3", 0.5866], ["Nb", "2c", "1/3", "2/3", 0.25], ["Al", "2a", 0, 0, 0]], "relaxed_in": "r²SCAN", "before_relaxation": {"source": "a calculated one from the Alexandria database", "space_group": "P6_3/mmc", "cell": {"a": 4.272, "c": 8.405}, "sites": [["Pt", "4f", "1/3", "2/3", 0.5864], ["Nb", "2c", "1/3", "2/3", 0.25], ["Al", "2a", 0, 0, 0]]}}, "values": {"formation_energy_eV_per_atom": -0.857, "energy_above_hull_meV_per_atom": 53, "cohesive_energy_eV_per_atom": 6.2, "band_gap_eV": 0.0, "states_at_fermi_level_per_eV_per_atom": 0.53, "unenhanced_sommerfeld_coefficient_mJ_per_K2_per_mol_of_atoms": 1.25, "density_g_per_cm3": 13.0, "volume_Å3_per_atom": 16.28, "magnetic_order": "none", "formation_energy_with_spin_orbit_eV_per_atom": -0.851, "band_gap_with_spin_orbit_eV": 0.0, "states_at_fermi_level_with_spin_orbit_per_eV_per_atom": 0.41, "dimensions_of_bonding": 3, "is_polar": false, "nearest_neighbours_Å": {"Pt–Al": 2.55, "Pt–Nb": 2.8}, "neighbours": {"Pt": "3 Al at 2.55 Å, 4 Pt (1 at 2.73 and 3 at 2.84 Å) and 4 Nb (3 at 2.80 and 1 at 2.82 Å)", "Nb": "8 Pt (6 at 2.80 and 2 at 2.82 Å) and 6 Al at 3.22 Å", "Al": "6 Pt at 2.55 Å and 6 Nb at 3.22 Å"}, "lowest_mixture_of_other_formulas": [{"formula": "PtAl", "space_group": "P2_13", "share_of_atoms": 0.5, "formation_energy_eV_per_atom": -1.11, "structure_is_from": "the Materials Project"}, {"formula": "NbPt", "space_group": "P4/mmm", "share_of_atoms": 0.5, "formation_energy_eV_per_atom": -0.71, "structure_is_by_analogy": true}], "energy_above_that_mixture_meV_per_atom": 53}, "notes_on_the_results": {"notes": ["No lower state came from starting with parallel spins."]}, "run_times": {"relaxation_and_ground_state": ["The learned potential PET-MAD, first guess at the structure, which DFT may not use (8 atoms): 11 s on 4 vCPUs (AMD EPYC).", "r²SCAN single point, 5 runs (8 atoms): from 8 s (405 k-points, light settings) to 16 s (864 k-points) on 4 vCPUs (Intel Xeon), summing to 60 s.", "r²SCAN relaxation (8 atoms, 405 k-points, 5 steps): 20 s on 4 vCPUs (Intel Xeon).", "r²SCAN single point with band energies (8 atoms, 405 k-points, bands at 158 k-points): 23 s on 4 vCPUs (Intel Xeon).", "r²SCAN single point with density of states (8 atoms, 196 k-points, 1,568-point k-mesh for the density of states): 22 s on 4 vCPUs (Intel Xeon).", "r²SCAN+SOC single point with density of states (8 atoms, 196 k-points, 1,568-point k-mesh for the density of states): 16 s on 16 vCPUs (Intel Xeon).", "Together these used 13 vCPU-minutes."]}}